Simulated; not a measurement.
{"formula": "AlN", "space_group": "P6_3mc", "property": "the electronic and static permittivities, Born charges and optical vibrations at Γ", "method": {"name": "the dielectric response, starting from the crystal as relaxed in revPBE", "program": "our DFT code", "run_in": "revPBE", "as_run": ["Our DFT code calculated the response to a field and the vibrations at Γ by perturbation theory in revPBE, for the relaxed crystal."], "by_quantity": ["birefringence: revPBE, of the electrons alone, at long wavelengths; in size", "refractive index: revPBE, of the electrons alone, at long wavelengths"], "in_general": "Perturbation theory gives the electronic permittivity and, except in most magnets, the Born charges. Where it can't take the ground state's functional, another stands in. Harmonic vibrations give the ions' part. Against measurements, r²SCAN's electronic permittivity was typically 5% off (HSE06's 2%), at worst 31% high or 66% low, and the top frequency 3%. Across 120 crystals, r²SCAN's static permittivity was typically 4% off below 20, and 21% above. Our DFT code gives the electrons' response and force constants. A repeat uses VASP. Our own scripts take slopes where runs give only forces or Berry phases, impose symmetry and sum rules, find the modes, and apply Gonze and Lee's formulas."}, "notes": ["Our DFT code calculated the response to a field and the vibrations at Γ by perturbation theory in revPBE, for the relaxed crystal."], "values": {"electronic_permittivity": 4.57, "static_permittivity": 8.9, "refractive_index": 2.137, "birefringence": 0.052, "lowest_optical_vibration_at_Γ_in_cm⁻¹": 236, "highest_vibration_at_Γ_without_the_longitudinal_shift_in_cm⁻¹": 697, "highest_vibration_at_Γ_with_the_longitudinal_shift_in_cm⁻¹": 872}, "structure": {"cell": {"a": 3.145, "c": 5.042}, "sites": [["Al", "2b", "1/3", "2/3", 0], ["N", "2b", "1/3", "2/3", 0.3815]], "relaxed_in": "revPBE", "starting_structure": "a measured one from the Crystallography Open Database"}, "notes_on_the_results": {"notes": ["Electronic permittivity ε∞, with the ions held: 4.49 in the plane of a and b and 4.72 along c, with a mean of 4.57. Well below the gap and above the vibrations, the mean gives a refractive index of 2.137, and the birefringence is 0.052, with the higher index for a field along c.", "Born charges in e, as means over directions: Al +2.58, N −2.58. For a shift and a field along c they are +2.69 and −2.69.", "Static permittivity, with the ions free and the cell held: 8.38 in the plane of a and b and 9.95 along c, with a mean of 8.90. Of the 4.33 that the ions add to the mean, 2.59 comes from the vibration at 639 cm⁻¹ (kinetic energy 66% N and 34% Al) and 1.74 from that at 585 cm⁻¹ (66% N and 34% Al). The polar vibrations' mean frequency, weighted by what each adds and taken over inverse squares, is 615 cm⁻¹.", "Optical vibrations at Γ, without the longitudinal shift, in cm⁻¹: 236 (×2), 529, 585*, 626 (×2), 639* (×2), 697. Those marked * are infrared-active. The lowest one's kinetic energy is 71% Al and 29% N, and the highest one's 100% N. With the field that a long polar wave brings, the highest frequency in any direction is 872 cm⁻¹, and that vibration's kinetic energy is 66% N and 34% Al."]}, "run_times": {"this_calculation": ["Our DFT code, revPBE DFPT Γ-point phonons, permittivity and Born charges with their ground state (4 atoms, 245 k-points, 384-point k-mesh for the field's response in a reduced basis): 10 s on 4 vCPUs (Intel Xeon)."]}}